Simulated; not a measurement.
{"formula": "BaSr5Po6", "space_group": "C2/m", "property": "Bader charges", "method": {"name": "r²SCAN+rVV10, with Bader's analysis of the density", "program": "our DFT code", "known_error": "In our tests on over 100 crystals, our DFT code's and VASP's mean charges of an element differed by 0.01 e in the median, and by about 0.3 e at most, in perchlorates, where our DFT code's match a calculation with all the electrons."}, "notes": ["A Bader charge is not an oxidation state: in a salt it's usually smaller, and in an alloy it also counts how the atoms share the space.", "Our own script averages the atoms' charges, and gives any maximum of the density on a bond between two like atoms of a non-metal or metalloid to those atoms.", "The values leave out spin–orbit coupling.", "The remaining notes are on the crystal's structure and ground state.", "Nearly all the compounds of Po from which the hull is built are copies of like elements' compounds, so a missing competing phase is likelier than usual.", "Without spin–orbit coupling, the gap in r²SCAN+rVV10 of a compound of Pb, Bi or Po can be far wider than the real one, as it is in PbTe and Bi₂Te₃.", "With spin–orbit coupling a gap in r²SCAN+rVV10 is usually too narrow, so it needn't be nearer the real one than the gap without."], "values": {"mean_charges_e": {"Ba": 1.36, "Sr": 1.46, "Po": -1.45}, "mean_basin_volumes_Å3": {"Ba": 29.2, "Sr": 21.5, "Po": 58.2}}, "structure": {"cell": {"a": 8.415, "b": 14.575, "c": 8.414, "beta": 109.49}, "sites": [["Ba", "2a", 0, 0, 0], ["Sr", "2d", 0, 0.5, 0.5], ["Sr", "4g", 0, 0.3327, 0], ["Sr", "4h", 0, 0.1649, 0.5], ["Po", "4i", 0.2562, 0, 0.7464], ["Po", "8j", 0.2447, 0.3298, 0.7455]], "relaxed_in": "r²SCAN+rVV10", "starting_structure": "a guess, made by putting other elements into another crystal's structure, with its cell estimated from like compounds, by learned potentials and a fit to DFT's volumes"}, "ground_state": {"method": "r²SCAN+rVV10", "program": "our DFT code", "energy_above_hull_meV_per_atom": 6, "magnetic_order": "none"}, "run_times": {"this_property": ["Our DFT code, r²SCAN+rVV10 single point with Bader charges (12 atoms, 100 k-points): 30 s on 16 vCPUs (Intel Xeon)."]}}